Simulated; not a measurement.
{"formula": "K2ReBr5Cl", "space_group": "I4mm", "property": "relaxed structure and formation energy", "method": {"name": "r²SCAN+rVV10", "program": "dft"}, "notes": ["A learned potential took the relaxation's first steps, and DFT finished it. No distortion of lower symmetry was looked for, except any that an order of spins or orbitals brings, so the crystal may be unstable against one.", "The values with spin–orbit coupling rest on a further run, with no atom moved and the spins started along c. All the others leave it out.", "The hull is built from a list of measured and predicted phases of these elements, in the same method. Most of those were relaxed by a learned potential and then loosely by DFT, which in a few left the potential's cell as it was.", "In our tests the cohesive energies of 22 transition metals missed by 0.4 eV per atom on average, and a compound carries its elements' errors in proportion.", "A label such as Br1 counts that element's sites, in the structure's order.", "The formation energy is relative to bcc K, hcp Re, solid Br₂ and Cl₂ molecules.", "Our list of phases has no other structure of this formula, so none was compared.", "Its gap is called direct or indirect in the zone of the magnetic cell, which is twice as large as the crystal's primitive cell and folds its bands.", "Without a U, the gap in r²SCAN+rVV10 of a compound with moments on an open d shell can be several times too narrow.", "With spin–orbit coupling a gap in r²SCAN+rVV10 is usually too narrow, so it needn't be nearer the real one than the gap without.", "The magnetic orders were compared without spin–orbit coupling, which is strong on Re, and can change which is lowest.", "r²SCAN+rVV10 can choose the wrong magnetic order, or give one to a crystal that really has none."], "structure": {"cell": {"a": 7.276, "c": 10.074}, "sites": [["K", "4b", 0, 0.5, 0], ["Re", "2a", 0, 0, 0.2484], ["Br", "2a", 0, 0, 0.4968], ["Br", "8c", 0.2443, 0.2443, 0.2499], ["Cl", "2a", 0, 0, 0.0139]], "relaxed_in": "r²SCAN+rVV10", "before_relaxation": {"source": "a calculated one from the Alexandria database", "space_group": "I4mm", "cell": {"a": 7.505, "c": 10.416}, "sites": [["K", "4b", 0, 0.5, 0], ["Re", "2a", 0, 0, 0.2492], ["Br", "2a", 0, 0, 0.492], ["Br", "8c", 0.2391, 0.2391, 0.25], ["Cl", "2a", 0, 0, 0.0214]]}}, "values": {"formation_energy_eV_per_atom": -1.247, "energy_above_hull_meV_per_atom": 6, "cohesive_energy_eV_per_atom": 3.31, "band_gap_eV": 1.57, "gap_is_direct": false, "least_direct_gap_eV": 1.81, "density_g_per_cm3": 4.36, "volume_Å3_per_atom": 29.63, "magnetic_order": "antiferromagnetic", "kind_of_order_is_decided_in_this_method": true, "net_moment_μB_per_formula_unit": 0.0, "formation_energy_with_spin_orbit_eV_per_atom": -1.238, "band_gap_with_spin_orbit_eV": 1.4, "dimensions_of_bonding": 3, "is_polar": true, "nearest_neighbours_Å": {"Re–Cl": 2.36, "Re–Br": 2.5, "K–Br": 3.6}, "neighbours": {"K": "10 Br (8 at 3.60 and 2 at 3.64 Å) and 2 Cl at 3.64 Å [KBr₁₀Cl₂ cuboctahedron]", "Re": "1 Cl at 2.36 Å and 5 Br (1 at 2.50 and 4 at 2.51 Å) [ReClBr₅ octahedron]", "Br1": "1 Re at 2.50 Å and 4 K at 3.64 Å", "Br2": "1 Re at 2.51 Å and 4 K at 3.60 Å", "Cl": "1 Re at 2.36 Å and 4 K at 3.64 Å"}, "lowest_mixture_of_other_formulas": [{"formula": "K2ReBr6", "space_group": "C2/m", "share_of_atoms": 0.833, "formation_energy_eV_per_atom": -1.178, "structure_is_from": "OQMD"}, {"formula": "K2ReCl6", "space_group": "Fm-3m", "share_of_atoms": 0.167, "formation_energy_eV_per_atom": -1.634, "structure_is_from": "the Materials Project"}], "energy_above_that_mixture_meV_per_atom": 6}, "notes_on_the_results": {"on_the_method": {"known_error": "On compounds with a large volume per atom in our tests, it missed measured formation enthalpies by 0.06 eV per atom and volumes by 1.7% on average. Its competing phases and elements may have used any of our builds. Put on one zero, their energies agreed within 0.13 meV per atom in nine of ten, but about one magnetic run in fifty ended in another state."}}, "run_times": {"relaxation_and_ground_state": ["The learned potential PET-MAD, first guess at the structure, which DFT may not use (9 atoms): 11 s on 4 vCPUs (AMD EPYC).", "r²SCAN+rVV10 single point, 11 runs: from 4 s (9 atoms, 3×3×3 k-mesh, light settings) to 40 s (9 atoms, 144 k-points, spin-polarised) on 4 vCPUs, summing to 3.2 min.", "r²SCAN+rVV10 single point (18 atoms, 72 k-points, spin-polarised): 15 s on 16 vCPUs (Intel Xeon).", "r²SCAN+rVV10 relaxation (9 atoms, 75 k-points, spin-polarised, 5 steps): 9 s on 16 vCPUs (AMD EPYC).", "r²SCAN+rVV10 single point with band energies, 3 runs (18 atoms, spin-polarised): from 7 s (16 k-points, bands at 11 k-points) to 44 s (72 k-points, bands at 43 k-points) on 16 vCPUs (AMD EPYC), summing to 68 s.", "r²SCAN+rVV10+SOC single point with band energies, 2 runs (18 atoms, 16 k-points): 15 s (bands at 11 k-points) and 19 s (with a search for the band edges over many further k-points) on 16 vCPUs (AMD EPYC).", "Together these used 47 vCPU-minutes."]}}